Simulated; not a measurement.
{"material": "amorphous SiO₂/largely crystalline HfO₂ with an oxide layer of 50% La and 50% W, at 10.9×10¹⁴ cations/cm²", "family": "thinner and thicker dipole layers between amorphous silica and largely crystalline hafnia", "design": {"dopant": "W", "codopant": "La", "share": 50, "cations": 12}, "added_cations_1e14_per_cm2": {"La": 5.44, "W": 5.44}, "method": "Learned potentials made this structure. NEP89 quenched the two films, and PET-MAD relaxed them, and then, with every mass set to 25 u, melted the middle of the stack at 5000 K, held it at 3200 K for 4.5 ps, cooled it to 1400 K in 9 ps and then to 100 K, and relaxed it. r²SCAN at 500 eV (PAW, Γ point, dipole correction) then relaxed it for up to 12 steps, towards 0.12 eV/Å. Atoms tagged 0 stayed where the potentials put them, and those tagged 2 moved as one body. The undoped stacks' and crystalline oxides' values were calculated beforehand in the DFT code, with the same PAW files. A threshold shift is the vacuum step of a blank, which is the same stack with a layer of HfO₂, less this stack's. The blank's layer has as many cations as this one. What HSE06 adds to the blank is taken from a blank with eight. No cell was tested for whether bonds still join the silica to the hafnia.", "check_against_measurements": "At this dose the method failed its check. With La, Al and Y, mean shifts from the blank were 0.37 V off, where predicting no shift gives 0.29, though the three came out in the measured order. From the stack with no layer, which wasn't the check's zero, they were 0.20 V off. The measured values were interpolated or scaled from other doses, and the other elements and quantities are unchecked at this one. Measured with La alone, in other stacks: −55 mV for each 10¹⁴/cm² (Suarez-Segovia et al., IEEE Electron Device Letters), and −0.35 V from a cap of unknown dose (Sato et al., VLSI Symposium 2008). No measured shift was compared for W.", "limits": "There is no silicon channel, gate metal or fixed charge, and the layer was put at the interface by hand. The potentials have no explicit long-range electrostatics. PET-MAD's energies favour large dipoles more than r²SCAN's do, so it probably exaggerates differences between layers. The slab's free faces can set its gap. The melt's height is fixed by an assumed volume for each oxide, which the added thickness mostly repeats.", "note": "This is one small glass. Its step scatters from glass to glass by 0.6 to 1.2 V, depending on the layer, so only the mean of many is a prediction. A state's shares are as the DFT code divides it among the atoms, and another division would give other shares.", "zero_of_the_shifts": "The blank only adds HfO₂ to HfO₂, which should shift nothing, yet its vacuum step lies 0.41 ± 0.05 V from that of the stack with no layer, for an unknown cause. So the zero of these shifts is unsure by about that much, and those from the blank were mostly more negative than the measured ones.", "threshold_shift_of_all_cells_V": {"mean": -0.725, "standard_error": 0.071, "cells": 125, "mean_from_the_stack_with_no_layer": -0.318}, "r2SCAN": {"vacuum_step_hafnia_less_silica_eV": -1.167, "slab_gap_eV": 2.931, "highest_filled_state_shares": {"O": 0.95, "Si": 0.0, "Hf": 0.05, "La": 0.0, "W": 0.0}, "lowest_empty_state_shares": {"O": 0.39, "Si": 0.02, "Hf": 0.0, "La": 0.04, "W": 0.55}, "threshold_shift_V": -0.637, "largest_force_left_eV_per_angstrom": 0.1, "dopants": {"La": {"effective_coordination_number": 5.61, "oxygen_bond_angstrom": 2.461, "share_of_its_oxygens_on_Si": 0.12, "share_of_its_oxygens_on_Hf": 0.61}, "W": {"effective_coordination_number": 4.67, "oxygen_bond_angstrom": 1.838, "share_of_its_oxygens_on_Si": 0.21, "share_of_its_oxygens_on_Hf": 0.34}}, "Si_O_Si_bridges": 43, "oxygens_on_one_Si": 10, "O_O_bonds": 0}, "structure_from_the_learned_potentials": {"cell_angstrom": [10.5, 10.5, 32.0], "elements": "O O Si O O O O Si O O O Si O O O Si O Si Si O O O O O O O Si O Si Si O O O Si O O Si O Si O Si O O O O Si O O Si O Si O O O O Si O O Si O O Si Si O O Si Si O Si Si O O O O Hf O O O O O O O O O Hf Hf O Hf Hf O O Hf O Hf O O O Hf O Hf Hf O O O O O O Hf Hf O O O Hf Hf O O Hf O Hf O O Hf O O O Hf O O O O Hf Hf O Hf O O O Hf O O O O Hf Hf La O O O O W La O O W O O O W W O O O W O O O O W O La O O O O O O La La O La O O O", "tags": "100010011000011001001011001001101010111110011001111100111000010011110011221211122212221211122112112121212221221112121211222212211112221121112121111111111111111111111111111111111111111", "positions_angstrom": [[4.646, 10.265, 15.418], [10.329, 9.98, 5.553], [3.38, 1.358, 6.256], [6.757, 5.049, 8.45], [0.701, 9.365, 10.074], [6.169, 8.656, 5.752], [4.841, 9.188, 7.935], [3.326, 8.506, 11.53], [6.373, 9.061, 9.976], [3.032, 5.545, 5.328], [8.821, 7.913, 5.629], [7.364, 7.682, 6.296], [7.902, 3.769, 6.481], [8.286, 7.533, 10.522], [3.326, 1.922, 10.486], [0.332, 0.782, 6.371], [10.494, 8.426, 7.661], [4.285, 2.061, 9.205], [10.331, 9.633, 8.75], [9.469, 2.91, 8.477], [8.159, 6.947, 13.154], [4.723, 3.605, 9.077], [5.006, 5.606, 10.692], [5.418, 0.909, 9.407], [10.488, 4.592, 6.773], [1.016, 7.548, 5.362], [10.288, 3.535, 9.775], [3.54, 8.05, 5.99], [9.413, 3.357, 6.916], [8.72, 0.509, 12.551], [1.477, 0.02, 14.877], [0.295, 0.471, 7.974], [9.266, 4.069, 10.895], [10.304, 8.426, 6.031], [4.358, 7.972, 12.655], [1.853, 0.997, 5.935], [0.581, 9.417, 11.681], [7.103, 5.609, 18.046], [2.233, 2.64, 11.4], [7.816, 4.169, 13.082], [1.657, 1.506, 14.272], [9.912, 2.078, 6.049], [6.963, 6.157, 5.992], [6.72, 3.645, 10.71], [0.761, 4.731, 9.236], [3.625, 4.202, 6.094], [1.872, 6.428, 7.493], [2.068, 9.255, 12.264], [7.722, 8.5, 9.334], [3.854, 9.479, 10.373], [5.83, 4.582, 9.749], [0.832, 2.584, 10.582], [3.558, 1.579, 7.863], [3.666, 2.724, 5.404], [7.985, 9.571, 12.281], [5.094, 9.818, 9.396], [2.092, 1.747, 12.732], [4.324, 0.111, 5.789], [2.386, 6.914, 6.009], [5.187, 4.408, 6.461], [7.48, 7.823, 7.895], [8.524, 8.041, 12.048], [4.714, 9.126, 6.334], [2.556, 3.998, 7.317], [10.191, 8.142, 12.251], [7.981, 3.422, 11.678], [9.415, 1.751, 15.191], [8.605, 0.855, 14.12], [6.7, 4.818, 6.838], [1.29, 4.928, 7.729], [10.291, 0.237, 12.167], [8.772, 9.73, 9.171], [6.448, 5.653, 26.608], [1.198, 8.407, 24.848], [1.143, 3.236, 22.03], [1.19, 5.679, 24.656], [0.791, 5.166, 21.136], [3.334, 7.033, 22.39], [9.058, 7.152, 19.239], [4.702, 8.409, 24.836], [4.701, 0.434, 24.651], [6.449, 0.403, 26.604], [1.713, 10.498, 20.473], [2.946, 5.654, 26.602], [9.951, 9.527, 25.145], [8.197, 1.69, 26.24], [3.543, 5.631, 17.43], [8.197, 6.939, 26.238], [1.275, 0.137, 22.514], [2.531, 1.802, 22.44], [2.826, 7.04, 10.973], [4.698, 1.692, 26.234], [4.697, 3.157, 24.845], [4.724, 8.61, 22.191], [9.991, 6.977, 23.182], [9.948, 8.092, 26.672], [4.899, 2.188, 17.096], [8.247, 10.49, 22.376], [6.446, 8.094, 26.66], [1.278, 6.573, 22.503], [4.698, 6.944, 26.229], [8.278, 5.534, 21.386], [6.446, 2.844, 26.669], [3.076, 9.65, 23.006], [1.194, 3.155, 24.845], [9.945, 5.65, 26.608], [8.204, 8.404, 24.847], [9.834, 8.748, 20.178], [9.943, 4.274, 25.138], [9.945, 2.842, 26.665], [6.382, 9.731, 23.037], [9.97, 4.046, 23.082], [9.705, 5.313, 19.794], [2.945, 4.275, 25.138], [10.008, 9.756, 23.088], [2.952, 8.093, 26.659], [4.654, 5.429, 22.47], [9.952, 0.401, 26.617], [0.522, 9.725, 16.54], [6.326, 7.284, 15.251], [2.946, 2.843, 26.665], [2.951, 9.526, 25.134], [8.204, 0.428, 24.66], [4.699, 5.679, 24.652], [5.989, 7.025, 22.632], [1.196, 1.69, 26.237], [2.953, 0.402, 26.602], [6.402, 4.246, 23.037], [3.692, 10.288, 18.594], [9.08, 0.154, 20.512], [8.22, 3.572, 22.226], [6.448, 4.275, 25.139], [8.195, 3.15, 24.845], [1.195, 6.941, 26.236], [10.442, 1.66, 22.274], [8.245, 8.529, 21.564], [8.196, 5.678, 24.656], [8.094, 6.94, 22.758], [2.8, 4.46, 22.957], [0.878, 8.094, 21.224], [1.194, 0.432, 24.656], [1.561, 1.084, 17.749], [6.455, 9.526, 25.134], [6.908, 5.55, 14.267], [4.271, 7.991, 15.072], [8.674, 3.034, 15.761], [1.023, 6.179, 18.781], [8.191, 1.792, 11.741], [2.804, 4.167, 11.763], [5.117, 9.211, 19.061], [5.104, 4.106, 18.632], [5.102, 8.203, 17.547], [2.063, 8.064, 16.686], [3.638, 5.802, 12.19], [9.667, 0.774, 16.46], [5.709, 2.146, 14.341], [0.285, 2.33, 14.524], [1.924, 6.336, 17.29], [2.421, 1.199, 19.32], [8.56, 5.773, 15.669], [3.884, 2.171, 19.728], [9.897, 8.317, 15.741], [7.914, 4.272, 16.991], [4.848, 7.834, 20.22], [1.071, 5.444, 16.044], [4.875, 4.532, 20.768], [10.277, 9.527, 18.375], [4.582, 1.553, 15.485], [2.897, 2.22, 15.08], [9.484, 1.684, 18.864], [7.296, 1.773, 22.106], [6.836, 9.637, 18.824], [6.399, 4.415, 15.863], [2.454, 6.216, 13.497], [5.016, 5.524, 13.379], [4.936, 10.224, 20.904], [7.681, 7.74, 17.165], [4.853, 1.537, 22.355], [9.559, 4.384, 17.989], [10.339, 6.57, 14.336], [9.058, 3.405, 20.408], [7.313, 2.956, 18.093], [1.248, 2.551, 19.971]]}, "structure_after_r2SCAN": {"cell_angstrom": [10.5, 10.5, 32.0], "elements": "O O Si O O O O Si O O O Si O O O Si O Si Si O O O O O O O Si O Si Si O O O Si O O Si O Si O Si O O O O Si O O Si O Si O O O O Si O O Si O O Si Si O O Si Si O Si Si O O O O Hf O O O O O O O O O Hf Hf O Hf Hf O O Hf O Hf O O O Hf O Hf Hf O O O O O O Hf Hf O O O Hf Hf O O Hf O Hf O O Hf O O O Hf O O O O Hf Hf O Hf O O O Hf O O O O Hf Hf La O O O O W La O O W O O O W W O O O W O O O O W O La O O O O O O La La O La O O O", "tags": "100010011000011001001011001001101010111110011001111100111000010011110011221211122212221211122112112121212221221112121211222212211112221121112121111111111111111111111111111111111111111", "positions_angstrom": [[4.772, 10.19, 15.167], [10.329, 9.98, 5.553], [3.38, 1.358, 6.256], [6.757, 5.049, 8.45], [0.748, 9.324, 10.031], [6.169, 8.656, 5.752], [4.841, 9.188, 7.935], [3.375, 8.401, 11.446], [6.395, 9.03, 9.981], [3.032, 5.545, 5.328], [8.821, 7.913, 5.629], [7.364, 7.682, 6.296], [7.902, 3.769, 6.481], [8.308, 7.43, 10.45], [3.424, 1.847, 10.477], [0.332, 0.782, 6.371], [10.494, 8.426, 7.661], [4.339, 2.04, 9.181], [10.331, 9.633, 8.75], [9.469, 2.91, 8.477], [8.258, 6.727, 13.047], [4.723, 3.605, 9.077], [5.131, 5.532, 10.744], [5.483, 0.891, 9.347], [10.488, 4.592, 6.773], [1.016, 7.548, 5.362], [10.334, 3.492, 9.76], [3.54, 8.05, 5.99], [9.413, 3.357, 6.916], [8.744, 0.336, 12.507], [1.609, -0.126, 14.723], [0.295, 0.471, 7.974], [9.332, 3.921, 10.939], [10.304, 8.426, 6.031], [4.426, 7.827, 12.542], [1.853, 0.997, 5.935], [0.634, 9.299, 11.637], [7.364, 5.461, 17.987], [2.311, 2.583, 11.343], [7.808, 3.965, 13.038], [1.726, 1.384, 14.173], [9.912, 2.078, 6.049], [6.963, 6.157, 5.992], [6.795, 3.502, 10.61], [0.748, 4.739, 9.233], [3.625, 4.202, 6.094], [1.872, 6.428, 7.493], [2.119, 9.114, 12.211], [7.74, 8.469, 9.337], [3.895, 9.456, 10.361], [5.888, 4.513, 9.746], [0.936, 2.542, 10.481], [3.558, 1.579, 7.863], [3.666, 2.724, 5.404], [8.03, 9.385, 12.254], [5.133, 9.807, 9.388], [2.137, 1.653, 12.639], [4.324, 0.111, 5.789], [2.386, 6.914, 6.009], [5.187, 4.408, 6.461], [7.48, 7.823, 7.895], [8.592, 7.869, 11.988], [4.714, 9.126, 6.334], [2.556, 3.998, 7.317], [10.255, 7.996, 12.15], [8.009, 3.242, 11.63], [9.487, 1.531, 15.117], [8.612, 0.661, 14.079], [6.7, 4.818, 6.838], [1.29, 4.928, 7.729], [10.326, 0.096, 12.15], [8.785, 9.712, 9.206], [6.746, 5.441, 26.413], [1.496, 8.195, 24.652], [1.434, 3.028, 21.818], [1.488, 5.468, 24.461], [1.092, 4.98, 20.97], [3.629, 6.826, 22.238], [9.374, 6.967, 19.093], [5.0, 8.197, 24.641], [4.999, 0.222, 24.456], [6.746, 0.191, 26.408], [1.936, 10.294, 20.26], [3.244, 5.443, 26.407], [10.249, 9.315, 24.95], [8.494, 1.478, 26.045], [3.763, 5.426, 17.187], [8.495, 6.727, 26.043], [1.57, -0.072, 22.322], [2.821, 1.59, 22.224], [2.906, 6.935, 10.878], [4.996, 1.48, 26.039], [4.995, 2.946, 24.65], [5.007, 8.405, 22.034], [10.282, 6.79, 23.017], [10.246, 7.88, 26.477], [5.075, 2.036, 16.9], [8.523, 10.278, 22.192], [6.744, 7.883, 26.464], [1.57, 6.379, 22.338], [4.996, 6.732, 26.034], [8.581, 5.323, 21.209], [6.744, 2.632, 26.474], [3.357, 9.441, 22.817], [1.492, 2.943, 24.65], [10.243, 5.438, 26.413], [8.502, 8.192, 24.652], [10.144, 8.558, 20.025], [10.241, 4.062, 24.943], [10.243, 2.63, 26.47], [6.672, 9.527, 22.842], [10.271, 3.845, 22.895], [10.007, 5.125, 19.635], [3.242, 4.063, 24.943], [10.297, 9.561, 22.892], [3.249, 7.882, 26.464], [4.946, 5.224, 22.289], [10.249, 0.19, 26.422], [0.739, 9.51, 16.378], [6.554, 7.159, 15.163], [3.243, 2.632, 26.47], [3.249, 9.315, 24.939], [8.502, 0.216, 24.465], [4.997, 5.467, 24.457], [6.284, 6.824, 22.458], [1.494, 1.479, 26.042], [3.25, 0.191, 26.406], [6.701, 4.041, 22.847], [3.944, 10.084, 18.418], [9.354, -0.053, 20.332], [8.527, 3.365, 22.051], [6.746, 4.064, 24.944], [8.492, 2.939, 24.65], [1.493, 6.729, 26.041], [10.745, 1.461, 22.082], [8.546, 8.314, 21.392], [8.493, 5.466, 24.461], [8.386, 6.726, 22.577], [3.115, 4.234, 22.774], [1.186, 7.905, 21.076], [1.491, 0.22, 24.461], [1.815, 0.887, 17.556], [6.752, 9.315, 24.939], [6.993, 5.368, 14.241], [4.498, 7.891, 14.987], [8.722, 2.787, 15.705], [1.303, 5.974, 18.616], [8.208, 1.612, 11.687], [2.884, 4.096, 11.728], [5.365, 8.997, 18.924], [5.29, 3.911, 18.458], [5.277, 8.001, 17.406], [2.279, 7.869, 16.477], [3.721, 5.743, 12.165], [9.844, 0.541, 16.346], [5.704, 2.14, 14.095], [0.321, 2.149, 14.418], [2.146, 6.135, 17.089], [2.7, 0.973, 19.118], [8.723, 5.538, 15.55], [4.16, 1.951, 19.546], [10.067, 8.115, 15.616], [8.108, 4.106, 16.936], [5.114, 7.605, 20.073], [1.245, 5.241, 15.882], [5.15, 4.239, 20.63], [10.566, 9.323, 18.219], [4.664, 1.476, 15.284], [2.945, 2.12, 14.993], [9.787, 1.482, 18.719], [7.597, 1.573, 21.895], [7.089, 9.395, 18.648], [6.521, 4.274, 15.861], [2.462, 6.148, 13.4], [5.042, 5.467, 13.43], [5.2, 10.007, 20.711], [7.946, 7.59, 17.047], [5.141, 1.405, 22.114], [9.797, 4.2, 17.821], [10.47, 6.354, 14.183], [9.432, 3.207, 20.265], [7.51, 2.812, 18.066], [1.547, 2.359, 19.767]]}, "run_times": ["melt and quench of 2 cells with the learned potential PET-MAD, 64 runs (183 atoms): 2,870 to 6,989 s each on 4 vCPUs (AMD EPYC, Intel Xeon).", "r²SCAN relaxation, 127 runs (183 atoms): 169 to 1,057 s each on 16 vCPUs (AMD EPYC, Intel Xeon).", "HSE06 single point, 3 runs (183 atoms): 567 to 1,254 s each on 16 vCPUs (AMD EPYC, Intel Xeon)."]}